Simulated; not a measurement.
{"film": "amorphous InGaZnO₄ of low density (4.75 g/cm³)", "defect": "one or two trapped holes", "series": "Trapped holes in amorphous InGaZnO₄ of low density (4.75 g/cm³), from site to site", "method": "Plane-wave PAW DFT in our DFT code, at the one k-point (¼, ¼, ¼) and at the film's own fixed lattice. r²SCAN found the structures, with the middle of a smooth cutoff at 330 eV in the searches and then at 540 eV. HSE06, DD-PBE0 and HISS are single points at those structures, at 510 eV. DD-PBE0 has 1/ε∞ = 0.337 of exact exchange, by the film's calculated ε∞, and HISS is a double range-separated hybrid. An even number of electrons was relaxed without spin, and then tested for a lower magnetic state in r²SCAN, but not in the hybrids. \"HSE06, relaxed\" is no single point, but has each structure converged again in HSE06. At each charge DFT relaxed starting structures about the site. Where a first round of those gave a form of the wanted sort, with an even number of electrons, a learned potential proposed more. The lowest form of that sort was taken, which needn't be the lowest in the cell. Where hops were searched, it then settled, step by step, into any lower minimum that it reaches with its charge kept, either over less than 0.2 eV or, if that minimum is no hop away, by a way no higher than its lowest hop. The film wasn't annealed about it. No atom comes or goes, and charge 0 is the perfect film. At +2 two O are bonded, as a peroxide. The first starts lay within about 3.5 Å of the chosen O, and were followed wherever they relaxed to. At +1 one hole is trapped, within 4.2 Å of the chosen O, and may lie on other atoms. A single hole counts as trapped if two atoms have at least 0.45 of its spin in r²SCAN, by Hirshfeld's moments. r²SCAN tends to spread a hole, and to distort the film too little about it. It may find none where a hybrid would, and the hybrids' single points may bind one too weakly. That, or a missed form, would make the correlation energy U too low. So a hole was also relaxed in HSE06 directly, with the metals pushed back from one O near the defect, and the spin set there. It began from r²SCAN's lowest minimum, or from the form with no hole, and r²SCAN's starts may include its result. In \"HSE06, relaxed\", levels and comparisons between sites take the lower of the two forms, unless that hole went over 4.2 Å away. Where it's over 0.1 eV the lower, those comparisons leave out the other methods' values that involve this charge, as a film's means always do. They leave out those values in every method where HSE06's hole didn't stay at the defect, and r²SCAN's lies over 0.2 eV above one that spread or went elsewhere. A formation energy has the Fermi level at the same method's conduction edge and has Kumagai and Oba's correction for a charge's images. A level (q/q′) is the Fermi level at which those charges' lowest forms tie. Unless they say otherwise, levels are counted from the same method's conduction edge in the perfect cell, with its atoms at rest, so a positive one is in the band. The valence edge is that cell's highest filled level, and a level under it means that the holes would rather be in the band. Two charges' forms may lie at different places, and what is calculated from both then includes the energy of that move. The edges are from a 2×2×2 mesh through Γ. Electrons that spread over more than a quarter of the atoms are the band's, and give no value. Atoms' charges and spins, lengths and harmonic wavenumbers are r²SCAN's, the last with all but the defect's own atoms held. A free energy adds the ideal gases, those atoms' modes and an O₂'s spin states, less the chosen O's three modes for each O of the film that those atoms include or replace, and no other change in the film's vibrations or edges. To see whether the glass itself had relaxed, each of r²SCAN's forms was undone and relaxed, which can miss a gain. A form one hop away wasn't, and may include one. It's the end of a hop that was recorded, and others may end lower. In, Ga and Zn count as bonded to O, F or N within 2.65, 2.35 and 2.5 Å, and to Cl within 0.35 more. Two anions are bonded within 2.1 Å, or 2.3 with Cl. A metal's count of O leaves out an added O₂. Its bond to O is broken or made if it passes that length by 0.15 Å on both sides. Coordinates are in Å from the middle of the defect's anions, or from the O that has most of a lone hole, as are a form's distances to the chosen site and to other forms. The film's change leaves out any atom that is added or taken out, with its bonds.", "film's_making": "The film is modelled by 8 cubic, periodic and stoichiometric cells of 168 atoms, with no surface and no hydrogen of their own. A learned potential cooled each from a melt, at 10 K/ps from 1,900 to 700 K, in a swollen box that it then released, which left it less dense, with wider voids. r²SCAN relaxed the cells to zero pressure, though a cube keeps a shear stress of about 1 GPa, and aged them: it put a vacancy (neutral, and +2) or a proton at each O, or a hydride beside each metal atom, relaxed, undid that and relaxed again, and kept any form that was over 0.04 eV lower with no O–O or metal–metal bond. A wider search can still find lower ones. A sputtered or ALD film isn't made so, and its structure may differ.", "known_errors": "At 30 sites of ten such defects in three compositions, r²SCAN's search was repeated with up to twice the starts and other random shakes. Of their 55 forms, 51 kept their energy within 0.05 eV. The other four differed by 0.3 to 0.5 eV (20 to 35% of r²SCAN's mean gap), two each way, so a search can miss a lower form. In cells four times as large, relaxed again in r²SCAN at the lower cutoff and with no new search, 55 formation energies moved by 0.13 eV, and 39 levels by 0.12 (root mean squares; both about 9% of that gap). Those of charged added O, of two holes and of two trapped electrons moved by up to 0.5. One lone hole spread further there. At the same structures, 16 r²SCAN levels differed in VASP by 0.04 eV, and 47 formation energies by 0.08 (root mean squares; 3 and 6% of that gap). From each method's conduction edge, 27 two-electron levels of added O, and of N, F or Cl in an O's place, lay on average 0.60 eV higher in r²SCAN than in the RPA with G₀W₀'s edge, and 0.42 higher in HSE06 (20 and 14% of G₀W₀'s gap). DD-PBE0's and HISS's differed from the RPA's by 2 and 4% of it (root mean squares).", "lab_check": "No energy or level of this defect in an amorphous film was compared with a measurement, so those and their trends with composition are unchecked. We found no sound measured energy of a peroxide of In, Ga or Zn. In crystals, the enthalpies of making Li₂O₂, SrO₂ and BaO₂ from their metals' oxides and O₂ were compared with measured ones, at 298 K and with r²SCAN's harmonic modes. HSE06's were too high by 0.29 eV for each added O (a root mean square; 49% of their size), which misses our bar of 0.2 eV, DD-PBE0's by 49%, HISS's by 41% and r²SCAN's by 27%. HSE06's changes between metals were off by 17% of the measured changes, within our bar of 50%. In crystalline β-Ga₂O₃ a spin resonance is put down to a hole that traps itself on one O, though that is disputed. r²SCAN's search found none there, which is a miss. HSE06's direct relaxation was added after that, and so doesn't count, but traps one, with its level 0.14 eV (3% of the gap) over the valence edge. HSE06's gap of amorphous InGaZnO₄ is 21% under measured ones, and DD-PBE0's and HISS's are 8 to 9% over.", "cell": {"atoms": "In24 Ga24 Zn24 O96", "side_Å": 13.84, "film's_density_g/cm³": 4.75}, "site": "cell 6, site 90, an O that was chosen for having the largest share of its cell's highest filled level in r²SCAN", "that_O_in_the_perfect_film": {"its_metals_(and_how_many_O_each_has)": "Zn at 1.92 Å (4 O), Zn at 1.94 Å (4 O), In at 2.12 Å (5 O)", "Bader_charge_e": -1.23, "electron's_potential_energy_over_the_mean_at_O_eV": 0.73, "atoms_within_3.5_Å_of_it_xyz": "O 0.00 0.00 0.00; Zn -1.71 0.87 0.19; Zn 1.19 1.31 0.80; In 0.81 0.17 -1.95; O 1.39 2.11 -1.02; O -1.52 2.49 -1.20; O -2.08 1.37 2.04; O -0.67 -0.74 -3.14; O 0.70 2.78 1.99"}, "cell's_gap_eV": {"r²SCAN": 1.45, "HSE06": 2.57, "DD-PBE0": 4.1, "HISS": 3.4, "HSE06, relaxed": 2.64}, "calculated_static_permittivity_in_the_correction": 8.0, "charges": [{"charge": "+2", "starting_structures": "49, of which 5 shared their charge with a band, or had no bond to hold it", "it_is": "a peroxide ion", "bonds": ["O–O at 1.485 Å"], "its_anions": [{"atom": "O", "its_metals_(and_how_many_O_each_has)": "Zn at 1.99 Å (4 O), Zn at 2.04 Å (4 O)", "Bader_charge_e": -0.67}, {"atom": "O", "its_metals_(and_how_many_O_each_has)": "Zn at 2.07 Å (3 O), In at 2.13 Å (4 O)", "Bader_charge_e": -0.68}], "from_the_chosen_site_Å": 1.2, "film's_change": {"furthest_move": "O by 3.68 Å", "move_over_0.5_Å": "5 O, 1 In, 5 Zn and 1 Ga", "bonds_broken": "3 In–O, 1 Ga–O and 4 Zn–O", "bonds_made": "2 In–O, 1 Ga–O and 7 Zn–O"}, "atoms_within_3.5_Å_xyz": "O 0.49 0.01 0.56; O -0.49 -0.01 -0.56; Zn 2.10 1.02 -0.02; Zn 0.10 1.57 1.81; Zn -2.04 1.36 -0.37; In 0.25 0.47 -2.49; O -1.62 2.13 1.24; O 2.13 1.05 -1.90; O 1.48 2.73 0.81", "its_own_atoms'_wavenumbers_cm⁻¹": [857, 479, 381, 356, 274, 239], "formation_energy_eV": {"r²SCAN": 3.24, "HSE06": 3.58, "DD-PBE0": 4.75, "HISS": 4.22, "HSE06, relaxed": 3.65}, "of_which_the_images'_correction_in_r²SCAN_eV": 0.51}, {"charge": "+1", "starting_structures": "10, of which 7 spread the hole over many atoms", "atoms_with_at_least_0.1_of_the_hole's_spin": [{"atom": "O", "its_metals_(and_how_many_O_each_has)": "Zn at 1.98 Å (4 O), Zn at 1.99 Å (4 O), In at 2.20 Å (5 O)", "Bader_charge_e": -0.95, "spin": 0.54}, {"atom": "O", "its_metals_(and_how_many_O_each_has)": "Zn at 1.94 Å (4 O), In at 2.12 Å (5 O), In at 2.21 Å (5 O)", "Bader_charge_e": -1.12, "spin": 0.29, "from_the_first_Å": 2.44}], "from_the_chosen_site_Å": 0.16, "film's_change": {"furthest_move": "Zn by 0.18 Å"}, "atoms_within_3.5_Å_xyz": "O 0.00 0.00 0.00; Zn 1.29 1.15 0.96; Zn -1.77 0.88 0.23; In 0.81 0.05 -2.05; O 1.37 1.82 -0.86; O -1.59 2.36 -1.18; O -2.09 1.22 2.10; O -0.72 -0.86 -3.10; O 0.67 2.63 2.06", "formation_energy_eV": {"r²SCAN": 1.66, "HSE06": 2.06, "DD-PBE0": 2.68, "HISS": 2.45, "HSE06, relaxed": 2.04}, "of_which_the_images'_correction_in_r²SCAN_eV": 0.16, "the_hole_as_it_relaxed_in_HSE06_directly,_with_that_method's_lengths_and_spins": {"atoms_with_at_least_0.1_of_the_hole's_spin": [{"atom": "O", "its_metals_(and_how_many_O_each_has)": "Zn at 2.03 Å (4 O), Zn at 2.04 Å (4 O), In at 2.22 Å (5 O)", "spin": 0.69}, {"atom": "O", "its_metals_(and_how_many_O_each_has)": "Zn at 1.93 Å (4 O), In at 2.11 Å (5 O), In at 2.18 Å (5 O)", "spin": 0.28, "from_the_first_Å": 2.36}], "from_the_chosen_site_Å": 0.16, "from_the_other_charges'_forms_Å": {"+2": 1.3}, "film's_change": {"furthest_move": "O by 0.25 Å"}, "formation_energy_eV": {"HSE06, relaxed": 2.04}}}], "between_the_charges'_forms_in_r²SCAN_Å": {"+2 and +1": 1.3}, "levels_from_the_conduction_edge_eV": {"(+2/0)": {"r²SCAN": -1.62, "HSE06": -1.79, "DD-PBE0": -2.37, "HISS": -2.11, "HSE06, relaxed": -1.82}, "(+2/+1)": {"r²SCAN": -1.57, "HSE06": -1.52, "DD-PBE0": -2.07, "HISS": -1.77, "HSE06, relaxed": -1.6}, "(+1/0)": {"r²SCAN": -1.66, "HSE06": -2.06, "DD-PBE0": -2.68, "HISS": -2.45, "HSE06, relaxed": -2.04}}, "those_levels_over_the_valence_edge_eV": {"(+2/0)": {"r²SCAN": -0.17, "HSE06": 0.78, "DD-PBE0": 1.72, "HISS": 1.29, "HSE06, relaxed": 0.81}, "(+2/+1)": {"r²SCAN": -0.13, "HSE06": 1.05, "DD-PBE0": 2.03, "HISS": 1.63, "HSE06, relaxed": 1.03}, "(+1/0)": {"r²SCAN": -0.22, "HSE06": 0.51, "DD-PBE0": 1.41, "HISS": 0.95, "HSE06, relaxed": 0.59}}, "correlation_energy_U,_the_second_electron's_level_less_the_first's_eV": {"r²SCAN": -0.09, "HSE06": -0.55, "DD-PBE0": -0.62, "HISS": -0.67, "HSE06, relaxed": -0.44}, "notes": ["At charge +2, the film doesn't go back once the defect is undone, but in r²SCAN stays 0.06 eV over where it began.", "In r²SCAN the level (+2/0) is under the valence edge, so that charge's holes would rather be in the band.", "In r²SCAN the level (+2/+1) is under the valence edge, so that charge's holes would rather be in the band.", "In r²SCAN the level (+1/0) is under the valence edge, so that charge's holes would rather be in the band."], "note_on_the_runs": "A run of rough relaxations has up to four, with the time of all and the steps of the longest.", "run_times": ["rough r²SCAN relaxations of a search, in our DFT code, 32 runs (168 atoms): 118 to 1,638 s each on 4 vCPUs (AMD EPYC, Intel Xeon).", "relaxations with a learned potential, and not DFT (168 atoms): 7 s on one shared H100.", "r²SCAN relaxation and single point, in our DFT code, 4 runs (168 atoms): 246 to 710 s each on 8 vCPUs (AMD EPYC, Intel Xeon).", "single points in HSE06, DD-PBE0, HISS, with the search for lower states, in our DFT code, 2 runs (168 atoms): 47 to 145 s each on one H100.", "HSE06 relaxation and single point, in our DFT code, 4 runs (168 atoms): 24 to 64 s each on one H100.", "r²SCAN force constants by finite differences, in our DFT code, 2 runs (168 atoms): 262 to 1,303 s each on 8 vCPUs (AMD EPYC, Intel Xeon).", "rough r²SCAN relaxations of a search, in our DFT code (168 atoms): 63 s on 8 vCPUs (AMD EPYC).", "single points in HSE06, DD-PBE0, HISS, with the search for lower states, in our DFT code (168 atoms): 61 s on one H200.", "single points in r²SCAN, HSE06, DD-PBE0, HISS, with the search for lower states, in our DFT code (168 atoms): 139 s on one H200.", "single points in HSE06, with the search for lower states, in our DFT code (168 atoms): 41 s on one H200."]}